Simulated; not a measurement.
{"formula": "Y2Mo3O12", "space_group": "Pba2", "property": "point defect", "of": {"defect": "Nb on Mo's site", "site": ["Mo", "4c", 0.0026, 0.7937, 0.38]}, "method": {"name": "r²SCAN supercell at one k-point, searched from several starting structures in PBEsol, corrected for its size, and set against HSE06's band edges", "program": "VASP 6.6.1, with our DFT code for the band edges and the permittivity, and pydefect 0.10.1 for the correction", "known_error": "Twenty-four acceptors' levels were 0.26 eV from measured ones on average, and mostly too deep; formation energies were 0.5 eV off for Schottky and Frenkel pairs, nearly all in halides, and a like calculation of neutral oxygen vacancies was 0.8 eV off."}, "notes": ["Charges from +1 to −1 were calculated, in a supercell of 68 atoms whose images lie 10.3 Å apart. There, at one mean-value k-point, away from Γ, VASP relaxed nine defect structures with PBEsol, and then, with r²SCAN, the best at each charge that the defect held. A relaxation stops, often at its first step in the second functional, once it is predicted to gain under 4 meV more in the first or 8 meV in the second, and that gain is counted. One that runs out of steps may have up to 50 meV left. The size correction (after Kumagai and Oba) uses a static permittivity of 8.2 to 8.4 by axis. Of three sites it is on the one that is lowest at a charge of −1, by 0.00 and 0.45 eV in PBEsol. Its other charges were started only there, and on another site its levels may differ.", "Only the nearest neighbours are listed, so longer bonds may be left out.", "The remaining notes are on the crystal's structure and ground state.", "A real form can lie above another if it is made at high pressure or temperature. DFT can also misrank two forms, as r²SCAN puts rutile above anatase, and hcp Co above bcc.", "In a wide-gap oxide of Ti, V, Nb, Ta, Mo or W, the gap in r²SCAN is typically 0 to 15% below the measured edge of absorption, by our tests."], "caution": "Some of these results are doubtful; see the notes after them.", "values": {"stable_charges": null, "transition_levels": null}, "structure": {"cell": {"a": 10.319, "b": 10.353, "c": 10.601}, "sites": [["Y", "4c", 0.0067, 0.1876, 0], ["Y", "4c", 0.1878, 0.5038, 0.4744], ["Mo", "4c", 0.0026, 0.7937, 0.38], ["Mo", "4c", 0.205, 0.5119, 0.0936], ["Mo", "4c", 0.2422, 0.7563, 0.7368], ["O", "4c", 0.0065, 0.3726, 0.4284], ["O", "4c", 0.0224, 0.1951, 0.2166], ["O", "4c", 0.1188, 0.1168, 0.4566], ["O", "4c", 0.1141, 0.3854, 0.0278], ["O", "4c", 0.122, 0.8291, 0.8306], ["O", "4c", 0.1279, 0.9945, 0.0476], ["O", "4c", 0.1446, 0.1807, 0.837], ["O", "4c", 0.1546, 0.665, 0.0419], ["O", "4c", 0.1589, 0.8475, 0.4185], ["O", "4c", 0.1695, 0.6421, 0.6363], ["O", "4c", 0.1823, 0.3746, 0.6427], ["O", "4c", 0.1921, 0.5105, 0.2583]], "relaxed_in": "r²SCAN", "starting_structure": "a measured one from the Crystallography Open Database"}, "ground_state": {"method": "r²SCAN", "program": "our DFT code", "energy_above_hull_meV_per_atom": 7, "magnetic_order": "none"}, "notes_on_the_results": {"notes": ["The band edges are HSE06's, by our DFT code, 5.0 eV apart. Aligned by the mean electrostatic potential, HSE06's valence-band top lies 0.70 eV below r²SCAN's, and its conduction-band bottom 0.36 eV above r²SCAN's, whose gap is 3.97 eV with the supercell's settings. Unless it is said below, a deep level stays put while those edges move, so its depth changes by that edge's shift.", "The defect's levels aren't settled, since at a charge of +1 the whole cell rearranged. Started from the same rearrangement, the perfect supercell gains nothing that matters in PBEsol, so the rearrangement is the defect's own, and reaches too far for this cell.", "The study goes on without counting those runs of the defect, so none of the numbers below is settled. As the Fermi level rises through the gap, the defect's charge goes from 0 to −1. (0/−1) lies 1.59 eV above the valence-band top and 3.44 eV below the conduction-band bottom: its hole traps itself on a single O (one with 1 Nb and 1 Y neighbours). That comes from the closed shell's own orbital, counted from the band edge, which avoids the self-interaction that spreads such a carrier. This level moves with that edge, so HSE06's shift is no part of its depth. A missing state could only deepen the acceptor level.", "At a charge of −1, it has 4 O at 1.85 to 1.90 Å, where Mo had 4 O at 1.75 to 1.80 Å. At a charge of 0 the defect has the trapped hole. 70% of its orbital is on one O, with 12% on another O nearby. The first O's bond to Nb, of 1.85 Å, lengthens by 0.12 Å, and its bond to Y, of 2.22 Å, lengthens by 0.13 Å.", "Formation energy, not settled: 2.34 eV with the Fermi level in mid-gap (3.26 eV at the valence-band top and −0.18 eV at the conduction-band bottom), under the conditions of growth that favour the defect most, with chemical potentials, counted from the elements at 0 K, of −7.56 eV for Nb and −5.15 eV for Mo, in equilibrium with O₂ gas at 1000 K and 1 bar, solid Y₂Mo₄O₁₅ from the Materials Project and solid YNbO₄ from the Materials Project. Where the energy is below zero, the defect would form until it had moved the Fermi level.", "At a charge of 0 the defect can capture an electron from the conduction-band bottom, which frees 3.44 eV. Its luminescence isn't settled, since its levels aren't, so these numbers are only for information. The atoms then move, by 2.5 amu^½ Å in mass-weighted distance, and give 1.01 eV to phonons, so the emission peaks at 2.43 eV. Of that relaxation, 0.36 eV is the correction for the cell's size, mostly for the ions' polarisation beyond it. The motion and its forces are only those within the cell. By the forces that set off that motion, the phonons' mean energy is 66 meV, and so the Huang–Rhys factor is 15. That makes the band 0.61 eV wide at half its height in the cold, and 0.66 eV at 300 K. The two states' parabolas cross 1.5 eV up, which is the classical barrier to capture without light. Any error in HSE06's gap passes into these energies.", "At a charge of +1 at least one starting structure didn't settle, or rearranged the whole cell, and is left out. Where Nb has a partly filled d or f shell, its levels are less sure, since r²SCAN misplaces such a shell.", "These further numbers aren't settled. A state at a charge of +1 isn't counted, since the whole cell rearranged. If it is counted, then by r²SCAN's own states, at +1, 0 and −1, without the trapped one, (+1/−1) lies 1.32 eV above the valence-band top.", "The remaining notes are on the crystal's structure and ground state.", "The crystal lies 7 meV per atom above another structure of this formula, one built by analogy with a form of Sm₂Mo₃O₁₂, in space group C2/c."]}, "run_times": {"this_property": ["Our DFT code, r²SCAN single point (68 atoms, 3×3×3 k-mesh): 26 s on 16 vCPUs (AMD EPYC).", "Our DFT code, HSE06 single point with band energies (68 atoms, 4 k-points, bands at 2 k-points): 5.6 min on 32 vCPUs (AMD EPYC).", "Our DFT code, r²SCAN single point with band energies (68 atoms, 3×3×3 k-mesh, bands at 4 k-points): 28 s on 16 vCPUs (AMD EPYC).", "Our DFT code, r²SCAN DFPT Γ-point phonons, permittivity and Born charges with their ground state (68 atoms, 3×3×3 k-mesh, further k-points of its own for the field's response): 20 min on 16 vCPUs (AMD EPYC).", "pydefect, finite-size charge corrections, 18 runs: 2 to 3 s each on 4 vCPUs (Intel Xeon), summing to 38 s.", "Its runs, timed or not, include those on the perfect crystal, and any on an element, but not those behind its hull of competing phases."]}}